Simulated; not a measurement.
{"formula": "Sr2Nb5O9", "space_group": "P4/mmm", "property": "orbital make-up of the electronic states", "method": {"name": "r²SCAN, with Löwdin's projections of the states", "program": "our DFT code", "known_error": "In our tests on 61 crystals, our DFT code and VASP agreed within 0.05 eV on a centre and 1 point on a share nine times in ten, but another choice of orbitals often changes a share by 10 to 60% of itself, and typically moves a centre by 0.1 eV, or by 0.3 for an early metal's d and 0.7 for a metal's p."}, "notes": ["Our DFT code projects the states on free atoms' orbitals, made orthogonal by Löwdin's method, and our own script averages over energy, so counts and shares are approximate.", "A shell's centre is the mean energy of the middle 80% of its filled states, over all its element's atoms, and its marks are the means around their 10% and 90% points. Its count includes its share of the bonds, so a formally empty shell has one too.", "What a shell has below the lowest energy that is counted, as in the 2s bands of N, O and F, is left out, so its count can be short.", "Energies are from the Fermi level, and states are counted down to −12 eV. A shell may have gaps between its marks, so its centre is a mean and needn't be a level. Weight in a distant band can pull a mark far out, and the centre too.", "Densities of states are of both spins, and are converged to about 5%, except beside narrow peaks and in dips. Those at the Fermi level are averaged over about 0.1 eV, so beside a steep edge they take in its tail.", "The rest of the states lies in shells that aren't named, such as most elements' outer s, or in no orbital, as between the atoms. Most metals' empty p shells aren't projected on, so their neighbours' counts and shares take in part of that weight.", "The empty d shell of Sr is projected on for the shares, and not for the counts.", "The d shell of Sr is wide enough to take in part of the neighbours' states, so its weight at the Fermi level can be too high."], "values": {"filled_shells": {"Nb 4d": {"electrons_per_atom": 3.3, "centre_eV": -4.18, "lower_mark_eV": -7.9, "upper_mark_eV": -0.6}, "O 2p": {"electrons_per_atom": 5.0, "centre_eV": -6.04, "lower_mark_eV": -7.9, "upper_mark_eV": -4.3}}, "states_at_the_fermi_level_per_eV_per_atom": 0.15, "mean_states_per_eV_per_atom_in_ranges_from_the_fermi_level": {"−1.5 to 0 eV": 0.19, "−0.3 to 0 eV": 0.16, "0 to 0.3 eV": 0.16, "0 to 1.5 eV": 0.44}, "shares_at_the_fermi_level_percent": {"Nb 4d": 84, "O 2p": 11, "Sr 4d": 2, "the rest": 3}, "states_at_the_fermi_level_per_eV_per_atom_of_its_element": {"Sr 4d": 0.019, "Nb 4d": 0.39, "O 2p": 0.029}}, "structure": {"cell": {"a": 4.15, "c": 12.037}, "sites": [["Sr", "2g", 0, 0, 0.1696], ["Nb", "1c", 0.5, 0.5, 0], ["Nb", "2e", 0, 0.5, 0.5], ["Nb", "2h", 0.5, 0.5, 0.3353], ["O", "1b", 0, 0, 0.5], ["O", "2f", 0, 0.5, 0], ["O", "2h", 0.5, 0.5, 0.1612], ["O", "4i", 0, 0.5, 0.3226]], "relaxed_in": "r²SCAN", "starting_structure": "a measured one from the Crystallography Open Database"}, "ground_state": {"method": "r²SCAN", "program": "our DFT code", "energy_above_hull_meV_per_atom": 17, "magnetic_order": "none"}, "notes_on_the_results": {"notes": ["Within 1.5 eV of the Fermi level the density of states, per eV and atom and averaged over about 0.1 eV, is highest (0.74) at +1.10 eV. Within 1.5 eV of the Fermi level it is lowest (0.100) at −1.40 eV."]}, "run_times": {"this_property": ["Our DFT code, r²SCAN single point with density of states, 2 runs (16 atoms, 243 k-points, 1,536-point k-mesh for the density of states): 15 to 19 s each on 16 vCPUs (AMD EPYC).", "Of these, the runs added for the analysis of the shells used 4.0 vCPU-minutes.", "Of these, the runs added for the analysis of the Fermi level used 5.1 vCPU-minutes."]}}